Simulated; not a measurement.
{"formula": "Ba2AsSe3Br", "space_group": "Pnma", "property": "point defect", "of": {"defect": "Se on As's site"}, "method": {"name": "r²SCAN+rVV10 supercell at one k-point, searched from several starting structures in PBEsol, corrected for its size, and set against HSE06's band edges", "program": "VASP 6.6.1, with our DFT code for the band edges and the permittivity, and pydefect 0.10.1 for the correction", "known_error": "This sort of defect wasn't checked systematically, but donors' levels deeper than 0.1 eV were 0.4 eV from measured ones on average, and anion vacancies' 0.6 eV, and localised holes were up to 0.8 eV too deep; formation energies were 0.5 eV off for Schottky and Frenkel pairs, nearly all in halides, and a like calculation of neutral oxygen vacancies was 0.8 eV off."}, "notes": ["Charges from +1 to −3 were calculated, in a supercell of 56 atoms whose images lie 12.3 Å apart. There, at one mean-value k-point, away from Γ, VASP relaxed 20 defect structures with PBEsol, and then, with r²SCAN+rVV10, the best at each charge that the defect held. A relaxation stops, often at its first step in the second functional, once it is predicted to gain under 4 meV more in the first or 8 meV in the second, and that gain is counted. One that runs out of steps may have up to 50 meV left. The size correction (after Kumagai and Oba) uses a static permittivity of 9 to 25 by axis.", "The remaining notes are on the crystal's structure and ground state.", "The gap in r²SCAN+rVV10 is typically 20 to 30% too narrow, by our tests."], "caution": "Some of these results are doubtful; see the notes after them.", "structure": {"cell": {"a": 12.281, "b": 7.091, "c": 9.993}, "sites": [["Ba", "4c", 0.1291, 0.25, 0.1421], ["Ba", "4c", 0.1592, 0.25, 0.6901], ["As", "4c", 0.4117, 0.25, 0.9715], ["Se", "4c", 0.395, 0.25, 0.2089], ["Se", "8d", 0.209, 0.0017, 0.4175], ["Br", "4c", 0.4479, 0.25, 0.6081]], "relaxed_in": "r²SCAN+rVV10", "starting_structure": "a calculated one from the Open Quantum Materials Database"}, "values": {"host_band_gap_eV": 2.59, "stable_charges": [1, 0, -1, -3], "further_charges_may_be_stable": true, "transition_levels": [{"charges": "+1/0", "above_valence_band_eV": 1.18, "below_conduction_band_eV": 1.41}, {"charges": "0/-1", "above_valence_band_eV": 1.32, "below_conduction_band_eV": 1.27, "kind": "hole localised at the defect"}, {"charges": "-1/-3", "above_valence_band_eV": 2.01, "below_conduction_band_eV": 0.58}], "formation_energy_with_fermi_level_at_valence_band_top_eV": {"+1": -0.18, "0": 1.0, "-1": 2.33, "-2": 4.41, "-3": 6.35}, "formation_energy_with_fermi_level_in_mid_gap_eV": 1.0, "growth_for_these_energies": {"favours_the_defect": "most", "chemical_potentials_from_elements_at_0_K_eV": {"Se": -0.14, "As": -0.58}, "in_equilibrium_with": ["solid BaBr₂ from the Materials Project", "solid BaSe from the Materials Project", "solid BaSe₃ from the Materials Project"]}, "opposite_growth": {"chemical_potentials_from_elements_at_0_K_eV": {"Se": -0.52, "As": 0.0}, "in_equilibrium_with": ["elemental As", "solid BaBr₂ from the Materials Project", "solid BaSe from the Materials Project"], "adds_to_formation_energy_eV": 0.96}, "unpaired_electrons": {"+1": 0, "0": 1, "-1": 0, "-3": 0}, "capture_of_a_carrier": {"charge_before": 0, "captures": "electron", "zero_phonon_line_eV": 1.27, "relaxation_energy_eV": 0.35, "mean_phonon_energy_meV": 15, "huang_rhys_factor": 24.2, "classical_barrier_to_nonradiative_capture_eV": 0.59, "emission_peak_if_radiative_eV": 0.91, "emission_width_at_300_K_eV": 0.32}}, "ground_state": {"method": "r²SCAN+rVV10", "program": "our DFT code", "energy_above_hull_meV_per_atom": 0, "magnetic_order": "none"}, "notes_on_the_results": {"notes": ["Aligned by the mean electrostatic potential, HSE06's valence-band top lies 0.31 eV below r²SCAN+rVV10's, and its conduction-band bottom 0.24 eV above r²SCAN+rVV10's, whose gap is 2.04 eV with the supercell's settings. Unless it is said below, a deep level stays put while those edges move, so its depth changes by that edge's shift.", "At the level (0/−1) the hole is localised on a single Se (one with 4 Ba neighbours). Its energy is taken from the orbital that it empties, in the distorted cell with that orbital filled, since r²SCAN would spread it out, and moves with the valence-band top from r²SCAN to HSE06. The level (−1/−3) takes more than one electron at once, but there the charge −2 lies 0.07 eV higher, so near that a negative U isn't shown.", "At a charge of +1, it has 3 Se at 2.36 Å, where As had 3 Se at 2.38 Å. At a charge of −1, it has 2 Se at 2.37 Å, where As had 3 Se at 2.38 Å (of which 1 Se is now 3.68 Å away), and lies 1.1 Å off the site. At a charge of −3, it has 1 Se at 2.37 Å, where As had 3 Se at 2.38 Å (of which 2 Se are now 3.58 to 4.01 Å away), and lies 1.5 Å off the site. At a charge of 0 the defect has the localised hole. 61% of its orbital is on one Se, with 9% on another Se nearby. The first Se's 4 bonds to Ba, of 3.16 to 3.31 Å, lengthen by between 0.05 and 0.11 Å.", "At a charge of 0 the defect can capture an electron from the conduction-band bottom, which frees 1.27 eV. The atoms then move, by 4.7 amu^½ Å in mass-weighted distance, and give 0.35 eV to phonons, so the emission peaks at 0.91 eV. Of that relaxation, 0.16 eV is the correction for the cell's size, mostly for the ions' polarisation beyond it. The motion and its forces are only those within the cell. By the forces that set off that motion, the phonons' mean energy is 15 meV, and so the Huang–Rhys factor is 24. That makes the band 0.17 eV wide at half its height in the cold, and 0.32 eV at 300 K. The two states' parabolas cross 0.59 eV up, which is the classical barrier to capture without light. Any error in HSE06's gap passes into these energies. Stiff modes rule the phonons' mean energy, so the Huang–Rhys factor is a lower bound. In our tests in GaN, this method's emission peaks were 0.15 to 0.9 eV too low.", "At a charge of −3 at least one starting structure didn't settle, or rearranged the whole cell, and is left out.", "Br₂ is taken as no richer than at 1000 K and 1 bar, and all else is at 0 K. With the Fermi level less than 0.18 eV above the valence-band top, or less than 0.48 eV below the conduction-band bottom, its energy is below zero, so it would form until it had pushed the Fermi level back.", "The charge 0 is stable by only 0.07 eV, which is within this method's error, so it may not be stable at all. Only the nearest neighbours are listed, so longer bonds may be left out. HSE06 often makes so wide a gap too narrow, by a few tenths of an eV or, in the widest, by over 2 eV, so levels may lie further from one edge or both than is given, and one just inside the true gap may be missed. The edges' error also passes into the formation energies of charged states, and of those with a shallow or localised carrier."]}, "run_times": {"this_property": ["Our DFT code, r²SCAN single point (28 atoms, 12 k-points): 19 s on 4 vCPUs (Intel Xeon).", "Our DFT code, r²SCAN single point (28 atoms, 54 k-points): 11 s on 16 vCPUs (AMD EPYC).", "Our DFT code, r²SCAN single point with band energies, 3 runs (28 atoms): from 14 s (24 k-points, bands at 4 k-points) to 52 s (12 k-points, bands at 49 k-points) on 16 vCPUs (Intel Xeon), summing to 99 s.", "Our DFT code, HSE06 single point with band energies (28 atoms, 12 k-points, bands at 3 k-points): 6.1 min on 32 vCPUs (Intel Xeon).", "Our DFT code, r²SCAN DFPT Γ-point phonons, permittivity and Born charges with their ground state (28 atoms, 24 k-points, 72-point k-mesh for the density and further k-points of its own for the field's response): 9.6 min on 16 vCPUs (Intel Xeon).", "Our DFT code, r²SCAN DFPT Γ-point phonons with their ground state (28 atoms, 72 k-points): 7.7 min on 16 vCPUs (Intel Xeon).", "pydefect, finite-size charge corrections, 26 runs: 2 to 4 s each on 4 vCPUs, summing to 61 s.", "Its runs, timed or not, include those on the perfect crystal, and any on an element, but not those behind its hull of competing phases."]}}